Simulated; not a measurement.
{"formula": "Ca3Pt4Ga4", "space_group": "I-43m", "property": "optical response and colour of a metal", "method": {"name": "r²SCAN", "program": "dft", "known_error": "In our tests on 21 metals, its reflectance near 633 nm missed the measured one by 4 percentage points in the median, but by 19 to 28 in copper, TiN and AuAl₂, and in an earlier test by 38 in VN."}, "notes": ["The spectrum is that of independent particles, without local fields or spin–orbit coupling. The free electrons' damping isn't calculated, but taken as 0.1 eV. The transitions between bands are smeared by 0.1 eV, and their lifetimes, which would smooth peaks and dips, are left out.", "A reflectance is a flat surface's at normal incidence, and the colour is that of its mirror reflection in daylight. They and ε are means over polarisations. The film is free-standing and has that mean ε, and the sunlight is AM1.5G. The sphere is far smaller than the wavelength, and a value for a range is a mean over photon energy. The dip is the lowest clear local minimum from 390 to 750 nm, and its place is only rough.", "The lowest plasmon is taken as the first energy at which ε₁ rises through zero with an ε₂ under 2, or under 5 if that zero is sharp. The strongest peak of energy loss can lie far higher. Over 8 eV ε₁ often grazes zero, so the plasmon can be many eV wide, and another zero could have counted. Its energy hasn't been tested against measurement."], "values": {"unscreened_plasma_energy_of_free_electrons_eV": 2.77, "lowest_plasmon_eV": 12.11, "interband_onset_eV": null, "reflectance_percent": {"450 nm": 35, "550 nm": 51, "633 nm": 57, "650 nm": 57}, "permittivity_at_633_nm": {"ε1": -5.5, "ε2": 12}, "dip_in_reflectance": {"wavelength_nm": 470, "reflectance_percent": 35}, "interband_ε2": {"0.5 eV": 65, "0.75 eV": 52, "1 eV": 54, "1.25 eV": 33, "1.5 eV": 18, "2 eV": 12, "3 eV": 8.3, "5 eV": 6.0}, "plasmonic_quality_−ε1/ε2_at_633_nm": 0.44, "colour_CIELAB": {"L*": 76, "a*": 2, "b*": 17, "C*": 17}, "sunlight_absorbed_by_an_opaque_piece_percent": 42, "daylight_through_a_10_nm_film_percent": 42, "absorption_of_a_small_sphere_in_water_um2_per_um3": {"400 to 700 nm": 26, "700 to 1350 nm": 5.6}, "mean_interband_ε2_from_800_to_2500_nm": 43}, "structure": {"cell": {"a": 7.699}, "sites": [["Ca", "6b", 0, 0.5, 0.5], ["Pt", "8c", 0.1367, 0.1367, 0.1367], ["Ga", "8c", 0.3141, 0.3141, 0.3141]], "relaxed_in": "r²SCAN", "starting_structure": "a calculated one from the Alexandria database"}, "ground_state": {"method": "r²SCAN", "program": "dft", "energy_above_hull_meV_per_atom": 50, "magnetic_order": "none"}, "notes_on_the_results": {"notes": ["The mean ε₁ first rises through zero at 0.36 eV, but with an ε₂ of 77 that is too damped to count as a plasmon. The lowest zero that is sharp, or has little loss, is the plasmon at 12.11 eV.", "Up to 8 eV, the mean ε₂ of the transitions between bands has a local peak of 9.7 at 3.2 eV. It is already over 1 at 0.3 eV, the lowest energy that is looked at, so no onset is given. A clear window, in which it stays under 1 just above the plasmon, is looked for only where the plasmon lies under 5 eV.", "Between 0.5 and 5 eV, a small sphere of it in water absorbs with its most prominent peak at 2.47 eV, where its cross-section for each volume is 34 μm² per μm³ and ε is −1.3 + 7.2i. By 5 eV that cross-section has risen further, to 62. The sphere's plasmon needs ε₁ near −3.5 and a small ε₂."]}, "run_times": {"this_property": ["r²SCAN single point with independent-particle optics (11 atoms, 7×7×7 k-mesh, 179 bands, k·p interpolation between the k-points): 93 s on 4 vCPUs (AMD EPYC)."]}}